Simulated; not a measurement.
{"formula": "Sc0.233Y0.767S", "space_group": "Fm-3m", "property": "random alloy", "of": {"alloy": "Sc1-xYxS", "x": 0.767}, "method": {"name": "r²SCAN on a special quasirandom cell of 60 atoms, at 0 K and without the entropy of mixing", "program": "The DFT code, and icet 4.0 for the arrangement", "known_error": "We have no test on such alloys, and in our tests on eight alloys of two metals, the mixing energy missed the measured or fitted one by 17 meV per atom on average, and by 48 in Cu–Au."}, "notes": ["Neither end member was found to have moments, and the cell was calculated without spin.", "The distances are means over each shared site's 6 nearest atoms.", "The formation energy is relative to hcp Sc (ferromagnetic in r²SCAN, unlike the real metal; the moments lower that metal by about 40 meV per Sc atom), hcp Y (ferromagnetic in r²SCAN, unlike the real metal; the moments lower that metal by about 40 meV per Y atom) and orthorhombic S₈."], "structure": {"cell": {"a": 5.46}, "sites": [[{"Sc": 0.233, "Y": 0.767}, "4a", 0, 0, 0], ["S", "4b", 0.5, 0.5, 0.5]], "relaxed_in": "r²SCAN", "starting_structure": "one between the relaxed ScS and YS, both begun in the structure of ScS, which is a calculated one from the Materials Project"}, "values": {"mixing_energy_meV_per_atom": 16.0, "interaction_parameter_eV_per_shared_site": 0.178, "formation_energy_eV_per_atom": -2.211, "density_g_per_cm3": 4.52, "volume_Å3_per_atom": 20.34, "volume_above_vegards_law_percent": 0.4, "mean_nearest_neighbour_distances_Å": {"Sc–S": 2.67, "Y–S": 2.75}}, "ground_state": {"method": "r²SCAN", "program": "dft", "energy_above_hull_meV_per_atom": 20}, "notes_on_the_results": {"notes": ["Among measured and predicted phases the hull is of YS (Fm-3m) and ScS (P6_3/mmc), and lies 4 meV per atom below the end members in this structure, from which the mixing energy is taken.", "The mixing energy takes the end members on the cell's own k-points, and would be 15.3 meV per atom with them on their usual meshes. In our tests on small cells of metals, the k-points left errors of up to 4 meV per atom in the mixing energy.", "The structure is the supercell's average, in ScS's symmetry, and the atoms lie up to 0.12 Å from its sites. A learned potential took the relaxation's first steps, and DFT finished it."]}, "run_times": {"this_property": ["r²SCAN single point, 4 runs (2 atoms): from 3 s (12×12×12 k-mesh, spin-polarised, light settings) to 4 s (6×6×6 k-mesh, spin-polarised) on 4 vCPUs (AMD EPYC), summing to 13 s.", "r²SCAN relaxation, 2 runs (2 atoms, 4 steps): 4 s (14×14×14 k-mesh) and 5 s (18×18×18 k-mesh) on 4 vCPUs (AMD EPYC).", "r²SCAN single point with band energies (2 atoms, 11×11×11 k-mesh, bands at 199 k-points): 4 s on 4 vCPUs (AMD EPYC).", "The learned potential PET-MAD, first guess at the structure, which DFT may not use (2 atoms): 15 s on 4 vCPUs (AMD EPYC).", "r²SCAN single point, 6 runs (2 atoms): from 4 s (11×11×11 k-mesh, light settings) to 17 s (2,880 k-points) on 4 vCPUs (AMD EPYC), summing to 48 s.", "r²SCAN single point (60 atoms, 96 k-points): 2.3 min on 16 vCPUs (AMD EPYC).", "r²SCAN relaxation, 2 runs (2 atoms, 4 steps): 8 s (13×13×13 k-mesh) and 9 s (17×17×17 k-mesh) on 4 vCPUs (AMD EPYC).", "r²SCAN relaxation (60 atoms, 36 k-points, 4 steps): 1.8 min on 16 vCPUs (AMD EPYC).", "r²SCAN single point with band energies (2 atoms, 1,024 k-points, bands at 177 k-points): 5 s on 4 vCPUs (AMD EPYC).", "The learned potential PET-MAD, relaxations of the shaken end members, with the choice of their supercell (60 atoms): 42 s on 4 vCPUs (AMD EPYC).", "icet and the learned potential PET-MAD, search for a special quasirandom structure, and its relaxation to start DFT from (60 atoms): 38 s on 4 vCPUs (AMD EPYC).", "Together these used 78 vCPU-minutes.", "Its runs, timed or not, include those on its pure end members."]}}